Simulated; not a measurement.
{"formula": "Mg2In3Bi", "space_group": "P-1", "property": "electric field gradients and quadrupole couplings", "method": {"name": "r²SCAN", "program": "dft", "known_error": "In our tests on 74 crystals, 83 quadrupole couplings of various elements lay typically 10% from the measured ones, and within 25% four times in five, though small ones can be far off."}, "notes": ["The gradients are for atoms at rest. Vzz is the tensor's principal value of largest size. A coupling is the size of eQVzz/h, for the isotope's tabulated quadrupole moment Q (Stone, IAEA, INDC(NDS)-0833, 2021, and for Bi arXiv:2503.19488). A site's number counts its element's sites in the structure's order. The gradients are calculated with harder PAW data than usual, which can change the gradients at elements other than Bi by about a tenth.", "Spin–orbit coupling is left out, which can move the gradients at and beside In and Bi. In our tests it moved some heavy elements' by next to nothing, and Bi's in Bi₂Se₃ by over half."], "caution": "Some of these results are doubtful; see the notes after them.", "values": {"sites": {"Mg1": {"Vzz_1e21_V_per_m2": 0.49, "asymmetry": 0.6, "isotope": "25Mg", "quadrupole_coupling_size_MHz": 2.36, "highest_NQR_line_MHz": 0.668}, "Mg2": {"Vzz_1e21_V_per_m2": -0.75, "asymmetry": 0.67, "isotope": "25Mg", "quadrupole_coupling_size_MHz": 3.59, "highest_NQR_line_MHz": 1.0}, "In1": {"Vzz_1e21_V_per_m2": -7.45, "asymmetry": 0.69, "isotope": "115In", "quadrupole_coupling_size_MHz": 139, "highest_NQR_line_MHz": 22.3}, "In2": {"Vzz_1e21_V_per_m2": 5.84, "asymmetry": 0.62, "isotope": "115In", "quadrupole_coupling_size_MHz": 109, "highest_NQR_line_MHz": 17.6}, "In3": {"Vzz_1e21_V_per_m2": 8.13, "asymmetry": 0.96, "isotope": "115In", "quadrupole_coupling_size_MHz": 152, "highest_NQR_line_MHz": 23.3}, "Bi": {"Vzz_1e21_V_per_m2": -26.1, "asymmetry": 0.62, "Vzz_axis": "at 49° to its shortest bond (to Mg)", "isotope": "209Bi", "quadrupole_coupling_size_MHz": 266, "highest_NQR_line_MHz": 43.0}}}, "structure": {"cell": {"a": 4.645, "b": 6.404, "c": 10.984, "alpha": 76.51, "beta": 84.41, "gamma": 80.91}, "sites": [["Mg", "2i", 0.1716, 0.2739, 0.1022], ["Mg", "2i", 0.2762, 0.0794, 0.8085], ["In", "2i", 0.1902, 0.998, 0.3741], ["In", "2i", 0.2539, 0.3336, 0.5412], ["In", "2i", 0.6204, 0.3583, 0.2941], ["Bi", "2i", 0.28, 0.7307, 0.0785]], "relaxed_in": "r²SCAN", "starting_structure": "a calculated one from the Alexandria database"}, "ground_state": {"method": "r²SCAN", "program": "dft", "energy_above_hull_meV_per_atom": 60, "magnetic_order": "none"}, "notes_on_the_results": {"notes": ["By Löwdin's projections, Bi's p orbital along the axis of Vzz holds 1.57 electrons, and the two across it 1.38 each on average. These counts move charge from anions to cations, so they compare only between sites with like neighbours, and to about 0.03 electron. In our tests an imbalance of under 0.2 electron followed the gradient poorly.", "At Mg1, Mg2, In1, In2 and In3, a coarser mesh of k-points may change the gradient by up to a quarter, or by 0.04 × 10²¹ V/m² where it is small.", "Where the asymmetry is near 1, Vzz's sign and axis say little.", "The remaining notes are on the crystal's structure and ground state.", "The crystal's relaxation moved far from the starting structure."]}, "run_times": {"this_property": ["r²SCAN single point with electric field gradients, 2 runs (12 atoms, 800 eV cutoff): 69 s (336 k-points) and 2.0 min (630 k-points) on 16 vCPUs (AMD EPYC).", "r²SCAN single point (12 atoms, 336 k-points): 36 s on 16 vCPUs (AMD EPYC).", "Together these used 60 vCPU-minutes."]}}